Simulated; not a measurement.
{"formula": "Ba2SrMg", "space_group": "P4/mmm", "property": "magnetic moments under pressure", "method": {"name": "r²SCAN, from cells of slightly less and more volume with the shape and atoms relaxed, at 0 K", "program": "dft", "known_error": "In our tests of r²SCAN on three strongly magnetic metals, the net moment's fall with pressure was within 12% of the measured one in two of them, but three times too small in YFe₂, and in 29 crystals whose d ln m/d ln V was 1 or more, another meta-GGA found no magnetic order in half, and typically differed by a factor of two in the rest."}, "caution": "The crystal's structure or ground state is in some doubt; see the notes after the results.", "structure": {"cell": {"a": 4.41, "c": 10.824}, "sites": [["Ba", "2g", 0, 0, 0.3063], ["Sr", "1c", 0.5, 0.5, 0], ["Mg", "1d", 0.5, 0.5, 0.5]], "relaxed_in": "r²SCAN", "starting_structure": "a calculated one from the Alexandria database"}, "values": {"log_moment_slope_with_log_volume": 2.01, "hydrostatic_bulk_modulus_GPa": 12.1}, "ground_state": {"method": "r²SCAN", "program": "dft", "energy_above_hull_meV_per_atom": 26, "magnetic_order": "ferromagnetic", "kind_of_order_is_decided_in_this_method": false}, "notes_on_the_results": {"notes": ["With 2% less and more volume (steps of 0.02 in ln V), and the shape and atoms relaxed, in the same magnetic order, the pressure changes by +0.25 and −0.23 GPa, which is a bulk modulus of 12.1 GPa. Each 1% of volume changes a by 0.30% and c by 0.40%.", "The integral of the spin density's size, which is 0.27 μB per atom, changes by −3.86% when squeezed and by +4.17% when stretched, so d ln m/d ln V is 2.01. The net moment changes by +0.005 and −0.009 μB per formula unit.", "The remaining notes are on the crystal's structure and ground state.", "The magnetic order is undecided, since no order with opposed spins was tried. DFT often gives a metal weak moments that the real one lacks, so this one's may not be real."]}, "run_times": {"this_property": ["r²SCAN relaxation in a fixed cell, 5 runs (4 atoms, 968 k-points, spin-polarised): from 21 s (1 step) to 33 s (3 steps) on 16 vCPUs (AMD EPYC), summing to 2.0 min."]}}